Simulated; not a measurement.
{"formula": "LaIrSi3", "space_group": "I4mm", "property": "vacancy", "of": {"defect": "La vacancy", "charge": 0}, "method": {"name": "r²SCAN supercell, relaxed in a fixed cell", "program": "dft", "known_error": "In 25 pure metals the vacancy's energy was 0.3 eV from the measured one on average and up to 1.1 eV off; no alloy or metallic compound was checked, and of magnetic compounds only two oxides, whose O vacancies were 0.3 and 0.9 eV too high."}, "notes": ["It is in a supercell of 50 atoms that repeats every 9.6 Å.", "In the compound the chemical potential of La is at most its element's, and wherever it is lower, the vacancy costs less by as much.", "The values leave out spin–orbit coupling."], "caution": "Some of these results are doubtful; see the notes after them.", "structure": {"cell": {"a": 4.289, "c": 9.866}, "sites": [["La", "2a", 0, 0, 0], ["Ir", "2a", 0, 0, 0.3443], ["Si", "2a", 0, 0, 0.5861], ["Si", "4b", 0, 0.5, 0.2368]], "relaxed_in": "r²SCAN", "starting_structure": "a measured one from the Crystallography Open Database"}, "values": {"formation_energy_with_its_atom_put_in_its_element_eV": 4.62, "the_same_with_no_atom_moved_eV": 4.96, "element_as": "double hcp La (space group P6_3/mmc)", "change_of_net_moment_muB": 0.0}, "ground_state": {"method": "r²SCAN", "program": "dft", "energy_above_hull_meV_per_atom": 0, "magnetic_order": "none"}, "notes_on_the_results": {"notes": ["The energy with no atom moved is rough, since it adds the gain by relaxing as found on the relaxation's coarser k-points.", "Relaxing moves the nearest atoms: 12 Si by 0.10 Å inwards on average; 5 Ir by 0.02 Å outwards.", "The final run's finer k-points raised the vacancy's energy by 0.10 eV, which is included. A learned potential (PET-OMat) gave DFT its first guess, and found no other low minimum by pushing the atoms around this vacancy."]}, "run_times": {"this_property": ["The learned potential PET-OMat, relaxations of a supercell with a vacancy (49 atoms, 1 defect position): 37 s on 16 vCPUs (AMD EPYC).", "r²SCAN relaxation in a fixed cell, 2 runs (18 k-points): 31 s (50 atoms, 4 steps) and 49 s (49 atoms, 6 steps) on 16 vCPUs.", "r²SCAN single point, 4 runs (49 atoms): from 18 s (18 k-points) to 2.8 min (180 k-points) on 16 vCPUs (AMD EPYC), summing to 4.5 min.", "r²SCAN single point, 2 runs (5 atoms): 11 s (180 k-points) and 53 s (1,800 k-points) on 4 vCPUs (AMD EPYC).", "Together these used 1.8 vCPU-hours.", "Its runs, timed or not, include those on the perfect crystal, but not any shared ones behind its element's energy."]}}